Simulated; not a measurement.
{"formula": "YWO4Br", "space_group": "P-1", "property": "band gap under pressure", "method": {"name": "r²SCAN, from cells of slightly less and more volume with the shape and atoms relaxed, at 0 K", "program": "dft", "known_error": "In our tests of r²SCAN on nine mostly stiff crystals without moments, the gap's dE/d ln V was on average 1.0 eV from the measured one and its dE/dP 7 meV per GPa, though a soft crystal's error per GPa can be many times that."}, "notes": ["The slopes leave out spin–orbit coupling, which can change them.", "The remaining notes are on the crystal's structure and ground state.", "The gap in r²SCAN is typically 20 to 30% too narrow, by our tests."], "structure": {"cell": {"a": 6.967, "b": 7.25, "c": 10.884, "alpha": 102.76, "beta": 108.29, "gamma": 94.81}, "sites": [["Y", "2i", 0.1239, 0.337, 0.2342], ["Y", "2i", 0.1676, 0.1025, 0.7313], ["W", "2i", 0.224, 0.8166, 0.1329], ["W", "2i", 0.2675, 0.5847, 0.6252], ["O", "2i", 0.092, 0.0092, 0.1839], ["O", "2i", 0.1468, 0.6303, 0.1976], ["O", "2i", 0.1579, 0.7791, 0.7025], ["O", "2i", 0.1526, 0.7371, 0.9573], ["O", "2i", 0.1608, 0.5024, 0.4474], ["O", "2i", 0.2284, 0.3946, 0.6966], ["O", "2i", 0.4669, 0.349, 0.3337], ["O", "2i", 0.4919, 0.8885, 0.2038], ["Br", "2i", 0.2364, 0.9894, 0.478], ["Br", "2i", 0.3142, 0.2786, 0.0177]], "relaxed_in": "r²SCAN", "starting_structure": "a calculated one from the Materials Project"}, "values": {"gap_slope_with_pressure_meV_per_GPa": -28.4, "gap_slope_with_log_volume_eV": 1.52, "least_direct_gap_slope_with_log_volume_eV": 1.61, "hydrostatic_bulk_modulus_GPa": 53.5}, "ground_state": {"method": "r²SCAN", "program": "dft", "energy_above_hull_meV_per_atom": 0, "band_gap_eV": 2.99, "band_gap_with_spin_orbit_eV": 2.95, "magnetic_order": "none"}, "notes_on_the_results": {"notes": ["With 2% less and more volume (steps of 0.02 in ln V), and the shape and atoms relaxed, the pressure changes by +1.04 and −1.10 GPa, which is a bulk modulus of 53.5 GPa. Each 1% of volume changes a by 0.42%, b by 0.32% and c by 0.31%, and the angles too.", "The r²SCAN gap changes by −34 meV when squeezed and by +27 meV when stretched, so dE/d ln V is 1.52 eV and dE/dP is −28.4 meV per GPa.", "The least direct gap changes by −33 meV when squeezed and by +32 meV when stretched, so its dE/d ln V is 1.61 eV and its dE/dP is −30.1 meV per GPa."]}, "run_times": {"this_property": ["r²SCAN relaxation in a fixed cell, 11 runs (28 atoms, 84 k-points): from 31 s (3 steps) to 63 s (6 steps) on 16 vCPUs (AMD EPYC), summing to 8.9 min.", "r²SCAN single point with band energies, 3 runs (28 atoms, 24 k-points, bands at 54 k-points): 17 to 20 s each on 16 vCPUs (AMD EPYC), summing to 55 s.", "Together these used 2.6 vCPU-hours."]}}